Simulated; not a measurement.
{"material": "HfO2 with Dy on 18.8% of the cation sites and compensating vacancies on 4.69% of the O sites, stress-free", "series": ["HfO2 with 6 X on cation sites and 3 anion vacancies, in a cell of 32 formula units, stress-free: the element X changes", "Fluorite oxides with 6 Dy on cation sites and 3 anion vacancies, in a cell of 32 formula units, stress-free: the host changes", "HfO2 with 2n Dy on cation sites and n anion vacancies, in a cell of 32 formula units, stress-free: the number n changes"], "method": "Plane-wave PAW DFT in our DFT code, with static nuclei, in a neutral periodic cell of 32 formula units, Hf26Dy6O61. Structures were searched with the learned potential PET-MAD, which also proposed the steps, and relaxed on r²SCAN+rVV10's forces at the k-point (¼, ¼, ¼). Values in r²SCAN, PBEsol and LDA are each relaxed again in that functional, on its own lattice, and HSE06's are single points on the r²SCAN+rVV10 structures. Energies, gaps and charges are taken on four k-points that include Γ, after a search for lower electronic states, which also tries spin in the main method, and in the others if the gap is narrow. A gap is between the last filled and the first empty level there, a defect's included. The smooth cutoff is centred at 570 eV, or 510 eV in HSE06. The cell's edges are free and its angles held, but for the monoclinic phase's own. The polar phase's long axis is a, its polar and spacer layers alternate along b, and its polar axis is c. Space groups are those of the pure oxides. Each phase was tested for a plateau by relaxing its atoms further, towards 0.001 eV/Å, and then its cell if they moved, and any fall of over 0.5 meV per formula unit was kept. The cations are in one fixed quasi-random arrangement. The 4f shell of Dy is held in the core. Coordinations are Hoppe's effective ones, with their weighted bond lengths. PET-MAD tried each compensating vacancy or guest anion on each site in turn, separately in each stress-free phase. With several such vacancies that reaches only a few of their arrangements, so a phase's lowest one may lie several to tens of meV per formula unit under the one that is given. The search for the tetragonal phase leans against forms in which Hf and Zr lose their eighth bond, and of two searches for a sevenfold phase, one that keeps it whole is preferred to one that half collapses. Two cells' levels are lined up by the mean electrostatic potential at their O atoms. There is no vibrational, surface or interface energy.", "known_errors": ["The checks against measurements give mean differences, for r²SCAN+rVV10 unless another method is named. Our marks were set beforehand. A value's is in brackets, and changes between compositions or stresses have to be within 50% of their size, with 80% going the right way.", "The polar phase's lattice constants, against measured ones of HfO2 with Ce, Y or Zr and of ZrO2: 0.6% off on 16 values (mark 1%). This met our marks.", "The HSE06 gap, against a film of Hf0.5Zr0.5O2: 6% too high on 1 value (mark 10%). This met our marks.", "The tetragonal phase's energy over the monoclinic's at 0 K, against the heats of that change in hot HfO2 and ZrO2: 28% too high on 2 values (mark 30%); the change is 98% off. This missed our marks.", "Whether the dopants with which one lab found a high remanent polarisation (Y, La, Sr, Ba, Nd, Sm and Er) favour polar over monoclinic HfO2, at 6.25%, more than those with a low one (Al, Ga, In, Mg, Co and Ni): 42 of 42 pairs go the right way. This met our marks. The order within either group wasn't tested.", "Which way HfO2's phases move with more Y, Sr, Ba, Mg or Ce, against experiment: 5 of 6 go the right way. This met our marks. The wrong one is Mg's.", "Other dopants weren't checked, nor the effects of vacancies or strain.", "VASP's r²SCAN+rVV10 differs by 6% on 23 energies (of 36 meV per formula unit on average).", "In undoped crystals, on 33 energies (of 47 meV per formula unit on average), the differences from the RPA are 6% for r²SCAN+rVV10, 33% for r²SCAN, 13% for PBEsol, 35% for LDA and 50% for HSE06.", "A doped cell's stress-free phases are searched twice, the second time harder. So a lower form may remain.", "Another quasi-random arrangement of the dopants changed 84 energies between phases by 24% on average, and 28 meV per formula unit at most."], "doubts": ["Some of these results are doubtful; see the notes after them."], "energy_over_the_polar_phase_meV_per_formula_unit": {"monoclinic (P2₁/c)": {"r²SCAN+rVV10": 0.7, "r²SCAN": -17.1, "PBEsol": -14.9, "HSE06": -24.6, "methods_agree_on_the_sign": "too close to tell among these, but the polar phase isn't kept in LDA"}, "antipolar orthorhombic (Pbca)": {"r²SCAN+rVV10": 2.8, "r²SCAN": 2.7, "PBEsol": 4.2, "HSE06": 5.7, "methods_agree_on_the_sign": "yes among these, but the polar phase isn't kept in LDA"}, "tetragonal (P4₂/nmc)": {"r²SCAN+rVV10": -55.2, "r²SCAN": -49.9, "PBEsol": -49.7, "HSE06": -51.3, "methods_agree_on_the_sign": "yes among these, but the polar phase isn't kept in LDA"}}, "lowest_of_these": {"r²SCAN+rVV10": "tetragonal", "r²SCAN": "tetragonal", "PBEsol": "tetragonal", "HSE06": "tetragonal"}, "r²SCAN+rVV10_over_the_polar_phase_in_two_other_quasi_random_arrangements_searched_once_meV_per_formula_unit": [{"monoclinic": -22.0, "antipolar": -45.6, "tetragonal": -94.2}, {"monoclinic": -11.7, "antipolar": -28.4, "tetragonal": -65.6}], "changes": {"from": "HfO2, stress-free", "the monoclinic (P2₁/c) phase's energy over the polar phase's, in meV per formula unit": {"r²SCAN+rVV10": 44.9, "r²SCAN": 44.6, "PBEsol": 45.9, "HSE06": 44.7, "methods_agree_on_the_sign": "yes among these, but the polar phase isn't kept in LDA"}, "the antipolar orthorhombic (Pbca) phase's energy over the polar phase's, in meV per formula unit": {"r²SCAN+rVV10": 22.6, "r²SCAN": 18.7, "PBEsol": 20.9, "HSE06": 19.1, "methods_agree_on_the_sign": "yes among these, but the polar phase isn't kept in LDA"}, "the tetragonal (P4₂/nmc) phase's energy over the polar phase's, in meV per formula unit": {"r²SCAN+rVV10": -136.5, "r²SCAN": -132.6, "PBEsol": -125.0, "HSE06": -128.5, "methods_agree_on_the_sign": "yes among these, but the polar phase isn't kept in LDA"}, "the polar phase's gap, in eV": {"r²SCAN+rVV10": -0.61, "r²SCAN": -0.56, "PBEsol": -0.47, "HSE06": -0.62, "methods_agree_on_the_sign": "yes among these, but the polar phase isn't kept in LDA"}, "the polar phase's last filled and first empty levels, in eV": {"HSE06": [0.04, -0.58]}}, "phases": {"polar orthorhombic (Pca2₁)": {"search": "PET-MAD relaxed 507 starts, of which 130 kept this phase, and r²SCAN+rVV10 refined 9.", "r²SCAN+rVV10": {"a_b_c_A": [5.213, 5.1, 5.124], "volume_per_cation_site_A3": 34.06, "by_element": {"Dy": {"coordination": 7.0, "bond_A": 2.312, "bader_charge_e": 2.21}, "Hf": {"coordination": 6.5, "bond_A": 2.127, "bader_charge_e": 2.72}, "O": {"coordination": 3.4, "bond_A": 2.15, "bader_charge_e": -1.38}}, "mean_anion_shifts_from_fluorite_A": {"tetragonal_along_a": 0.239, "polar_along_c": 0.17, "antipolar_along_c": 0.171}, "rms_shift_from_the_pure_phase_A": 0.31}, "r²SCAN": {"a_b_c_A": [5.231, 5.113, 5.138]}, "PBEsol": {"a_b_c_A": [5.206, 5.097, 5.12]}, "gap_eV": {"r²SCAN+rVV10": 4.37, "r²SCAN": 4.42, "PBEsol": 3.91, "HSE06": 5.52}, "lowest_sites_found": [{"what": "anion vacancy", "bonded_sites": ["Dy", "Dy", "Hf"], "nearest_dopant_A": 2.0, "nearest_vacancy_A": 6.4}, {"what": "anion vacancy", "bonded_sites": ["Hf", "Hf", "Hf"], "nearest_dopant_A": 4.2, "nearest_vacancy_A": 3.0}, {"what": "anion vacancy", "bonded_sites": ["Hf", "Hf", "Hf"], "nearest_dopant_A": 3.7, "nearest_vacancy_A": 3.0}]}, "monoclinic (P2₁/c)": {"search": "PET-MAD relaxed 355 starts, of which 198 kept this phase, and r²SCAN+rVV10 refined 18.", "r²SCAN+rVV10": {"a_b_c_A": [5.313, 5.174, 5.202], "angles_deg": [90.0, 90.0, 98.6], "volume_per_cation_site_A3": 35.35, "by_element": {"Dy": {"coordination": 6.6, "bond_A": 2.287, "bader_charge_e": 2.19}, "Hf": {"coordination": 6.4, "bond_A": 2.116, "bader_charge_e": 2.71}, "O": {"coordination": 3.3, "bond_A": 2.138, "bader_charge_e": -1.37}}}, "r²SCAN": {"a_b_c_A": [5.337, 5.192, 5.213], "angles_deg": [90.0, 90.0, 98.7]}, "PBEsol": {"a_b_c_A": [5.314, 5.175, 5.201], "angles_deg": [90.0, 90.0, 98.9]}, "LDA": {"a_b_c_A": [5.261, 5.128, 5.16], "angles_deg": [90.0, 90.0, 98.8]}, "gap_eV": {"r²SCAN+rVV10": 4.29, "r²SCAN": 4.33, "PBEsol": 3.8, "LDA": 3.76, "HSE06": 5.41}, "last_filled_and_first_empty_levels'_shifts_from_the_polar_phase_eV": {"HSE06": [-0.05, -0.16]}, "lowest_sites_found": [{"what": "anion vacancy", "bonded_sites": ["Dy", "Dy", "Hf"], "nearest_dopant_A": 2.0, "nearest_vacancy_A": 5.5}, {"what": "anion vacancy", "bonded_sites": ["Hf", "Hf", "Hf"], "nearest_dopant_A": 3.8, "nearest_vacancy_A": 5.2}, {"what": "anion vacancy", "bonded_sites": ["Hf", "Hf", "Hf"], "nearest_dopant_A": 3.6, "nearest_vacancy_A": 5.2}]}, "antipolar orthorhombic (Pbca)": {"search": "PET-MAD relaxed 315 starts, of which 210 kept this phase, and r²SCAN+rVV10 refined 13.", "r²SCAN+rVV10": {"a_b_c_A": [5.247, 5.074, 5.123], "volume_per_cation_site_A3": 34.1, "by_element": {"Dy": {"coordination": 6.6, "bond_A": 2.292, "bader_charge_e": 2.2}, "Hf": {"coordination": 6.5, "bond_A": 2.124, "bader_charge_e": 2.72}, "O": {"coordination": 3.4, "bond_A": 2.144, "bader_charge_e": -1.37}}}, "r²SCAN": {"a_b_c_A": [5.259, 5.09, 5.139]}, "PBEsol": {"a_b_c_A": [5.242, 5.072, 5.12]}, "LDA": {"a_b_c_A": [5.198, 5.029, 5.075]}, "gap_eV": {"r²SCAN+rVV10": 4.45, "r²SCAN": 4.51, "PBEsol": 3.95, "LDA": 3.94, "HSE06": 5.57}, "last_filled_and_first_empty_levels'_shifts_from_the_polar_phase_eV": {"HSE06": [-0.13, -0.08]}, "lowest_sites_found": [{"what": "anion vacancy", "bonded_sites": ["Dy", "Dy", "Hf"], "nearest_dopant_A": 2.0, "nearest_vacancy_A": 2.8}, {"what": "anion vacancy", "bonded_sites": ["Dy", "Hf", "Hf", "Hf"], "nearest_dopant_A": 2.2, "nearest_vacancy_A": 2.8}, {"what": "anion vacancy", "bonded_sites": ["Hf", "Hf", "Hf"], "nearest_dopant_A": 3.6, "nearest_vacancy_A": 3.2}]}, "tetragonal (P4₂/nmc)": {"search": "PET-MAD relaxed 219 starts, of which 216 kept this phase, and r²SCAN+rVV10 refined 18.", "r²SCAN+rVV10": {"a_b_c_A": [5.143, 5.12, 5.111], "volume_per_cation_site_A3": 33.65, "by_element": {"Dy": {"coordination": 7.2, "bond_A": 2.326, "bader_charge_e": 2.22}, "Hf": {"coordination": 6.7, "bond_A": 2.135, "bader_charge_e": 2.73}, "O": {"coordination": 3.5, "bond_A": 2.158, "bader_charge_e": -1.38}}, "rms_shift_from_the_pure_phase_A": 0.36, "share_of_Hf_and_Zr_with_eight_bonds_of_those_that_vacancies_allow": 0.43}, "r²SCAN": {"a_b_c_A": [5.16, 5.133, 5.125]}, "PBEsol": {"a_b_c_A": [5.138, 5.116, 5.106]}, "LDA": {"a_b_c_A": [5.088, 5.072, 5.06]}, "gap_eV": {"r²SCAN+rVV10": 4.67, "r²SCAN": 4.71, "PBEsol": 4.13, "LDA": 4.09, "HSE06": 5.84}, "last_filled_and_first_empty_levels'_shifts_from_the_polar_phase_eV": {"HSE06": [0.07, 0.39]}, "note": "It's nearer to the cubic phase than to the tetragonal one, and that shift is from the cubic one.", "lowest_sites_found": [{"what": "anion vacancy", "bonded_sites": ["Dy", "Hf", "Hf", "Hf"], "nearest_dopant_A": 2.2, "nearest_vacancy_A": 3.6}, {"what": "anion vacancy", "bonded_sites": ["Dy", "Hf", "Hf", "Hf"], "nearest_dopant_A": 2.2, "nearest_vacancy_A": 3.6}, {"what": "anion vacancy", "bonded_sites": ["Dy", "Hf", "Hf", "Hf"], "nearest_dopant_A": 2.2, "nearest_vacancy_A": 5.7}]}, "non-polar orthorhombic (Pbcn)": {"search": "PET-MAD relaxed 507 starts, of which 0 kept this phase, and r²SCAN+rVV10 refined 2.", "not_found": "In r²SCAN+rVV10 it relaxed to a structure nearer to the tetragonal phase. It ended 0.34 Å rms from the pure tetragonal phase, with 2 atoms over 0.7 Å from its sites, and 23% of the way to the antipolar phase. That end lies at -27.0 meV per formula unit from the polar phase."}}, "r²SCAN+rVV10_structure_of_the_polar_phase": {"cell_A": [[10.426, 0.0, 0.0], [0.0, 10.201, 0.0], [0.0, 0.0, 10.249]], "fractional_positions": {"Dy": "0.0022 0.9938 0.9979; 0.2383 0.5114 0.2647; 0.5135 0.2323 0.2680; 0.4979 0.4996 0.5062; 0.5001 0.7528 0.7537; 0.7319 0.5060 0.2508", "Hf": "0.0132 0.0144 0.4860; 0.9842 0.2523 0.2475; 0.9818 0.2472 0.7452; 0.0186 0.5031 0.0001; 0.0079 0.5185 0.5039; 0.9850 0.7400 0.2445; 0.0107 0.7446 0.7592; 0.2366 0.0136 0.2474; 0.2236 0.0113 0.7368; 0.2548 0.2268 0.9819; 0.2602 0.2493 0.4914; 0.2392 0.5123 0.7460; 0.2679 0.7361 0.9993; 0.2709 0.7525 0.4997; 0.5093 0.0061 0.0107; 0.4952 0.0080 0.5165; 0.4822 0.2447 0.7564; 0.5140 0.5064 0.9962; 0.4860 0.7449 0.2430; 0.7582 0.0064 0.2387; 0.7329 0.0151 0.7632; 0.7666 0.2469 0.0018; 0.7630 0.2324 0.5003; 0.7377 0.5010 0.7556; 0.7625 0.7344 0.9861; 0.7537 0.7355 0.5011", "O": "0.1389 0.1441 0.1207; 0.1177 0.1516 0.3690; 0.1231 0.1481 0.6160; 0.1149 0.1410 0.8624; 0.0834 0.3989 0.1623; 0.1539 0.4096 0.4414; 0.0611 0.4195 0.6833; 0.1839 0.4010 0.9208; 0.1265 0.6560 0.1235; 0.1102 0.6569 0.3823; 0.1411 0.6492 0.6271; 0.1206 0.6316 0.8786; 0.0739 0.9091 0.1911; 0.1776 0.9155 0.4234; 0.0661 0.9036 0.6493; 0.1590 0.8763 0.8848; 0.3810 0.1241 0.1214; 0.3669 0.1043 0.3844; 0.3753 0.1282 0.6258; 0.3568 0.0968 0.8689; 0.3775 0.3615 0.3731; 0.3277 0.3608 0.6535; 0.4228 0.3369 0.9284; 0.3841 0.6098 0.1208; 0.3673 0.6343 0.3766; 0.3750 0.6257 0.6295; 0.3669 0.6049 0.8767; 0.3247 0.8532 0.1693; 0.4435 0.8541 0.4146; 0.3504 0.8843 0.6472; 0.4155 0.8507 0.9346; 0.6505 0.1326 0.1229; 0.6339 0.0822 0.3909; 0.6236 0.1423 0.6365; 0.6082 0.1353 0.8799; 0.5553 0.4091 0.1589; 0.6455 0.3586 0.4111; 0.5718 0.4026 0.6951; 0.6808 0.4030 0.9245; 0.6291 0.6554 0.1157; 0.6210 0.6635 0.3761; 0.6485 0.6218 0.6238; 0.6266 0.6310 0.8744; 0.5837 0.9086 0.1783; 0.6506 0.8856 0.6139; 0.6511 0.8933 0.9015; 0.8885 0.1159 0.1300; 0.8713 0.1213 0.3705; 0.8777 0.0949 0.6239; 0.8571 0.1231 0.8709; 0.8314 0.3465 0.1586; 0.9109 0.3586 0.4166; 0.8210 0.3447 0.6616; 0.9311 0.3470 0.9150; 0.8858 0.6150 0.1183; 0.8705 0.6187 0.3807; 0.8894 0.6527 0.6260; 0.8766 0.6077 0.8730; 0.8394 0.8597 0.1268; 0.8754 0.8745 0.4008; 0.8810 0.8643 0.8477"}}, "notes_on_the_results": {"doubts": ["The cell that is listed as the polar phase is strongly distorted, and lies 40% of the way to the tetragonal phase. The other energies count from it.", "In LDA, the polar phase relaxed to a structure nearer to the tetragonal phase. It ended 0.34 Å rms from the pure tetragonal phase, with 4 atoms over 0.7 Å from its sites, and 32% of the way to the polar phase.", "Of two searches for the stress-free antipolar phase, before any neutral vacancy was added, the less distorted cell was kept, which lay 13% of the way to another phase or variant. The other, at 31%, was 23 meV per formula unit lower in r²SCAN+rVV10.", "The cell that is listed as tetragonal is so only on average. It has distorted with the cell's own period, and only 43% of the Hf and Zr that could have eight bonds keep them. An undistorted tetragonal phase would lie higher."]}, "run_times": ["one phase's search with PET-MAD, and its r²SCAN+rVV10 relaxations in our DFT code, 3 runs (93 atoms): 1,833 to 3,500 s each on 4 vCPUs (AMD EPYC).", "one phase's search with PET-MAD, and its r²SCAN+rVV10 relaxations in our DFT code, 17 runs (93 atoms): 1,176 to 8,865 s each on 8 vCPUs (AMD EPYC, Intel Xeon).", "tighter r²SCAN+rVV10 relaxations of the phases in our DFT code, 12 runs (93 atoms): 57 to 321 s each on 8 vCPUs (AMD EPYC, Intel Xeon).", "r²SCAN+rVV10 single points in our DFT code, with a search for lower electronic states and Bader charges (93 atoms): 2,031 s on 8 vCPUs (Intel Xeon).", "the phases, bands and saddle relaxed again in r²SCAN, in our DFT code, with steps from PET-MAD (93 atoms): 249 s on 8 vCPUs (AMD EPYC).", "tighter r²SCAN relaxations of the phases in our DFT code (93 atoms): 538 s on 8 vCPUs (Intel Xeon).", "r²SCAN single points in our DFT code, with a search for lower electronic states (93 atoms): 509 s on 8 vCPUs (Intel Xeon).", "the phases, bands and saddle relaxed again in PBEsol, in our DFT code, with steps from PET-MAD (93 atoms): 229 s on 8 vCPUs (AMD EPYC).", "tighter PBEsol relaxations of the phases in our DFT code (93 atoms): 561 s on 8 vCPUs (Intel Xeon).", "PBEsol single points in our DFT code, with a search for lower electronic states (93 atoms): 475 s on 8 vCPUs (Intel Xeon).", "the phases, bands and saddle relaxed again in LDA, in our DFT code, with steps from PET-MAD (93 atoms): 615 s on 8 vCPUs (Intel Xeon).", "tighter LDA relaxations of the phases in our DFT code (93 atoms): 304 s on 8 vCPUs (Intel Xeon).", "LDA single points in our DFT code, with a search for lower electronic states (93 atoms): 463 s on 8 vCPUs (Intel Xeon).", "HSE06 single points in our DFT code, with a search for lower electronic states (93 atoms): 2,190 s on 16 vCPUs (Intel Xeon).", "r²SCAN+rVV10 single points in our DFT code, with a search for lower electronic states, 2 runs (93 atoms): 297 to 494 s each on 8 vCPUs (AMD EPYC, Intel Xeon)."]}